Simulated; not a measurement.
{"property": "binding of a point defect to a dislocation", "host": "InP", "host_structure": "zinc-blende", "dislocation": "Lomer edge dislocation", "burgers_vector": "1/2⟨110⟩, 4.18 Å long", "line": "⟨110⟩", "glide_plane": "{001}", "core": "In core", "form": "5/7 ring (rings as seen along the line)", "defect": "Sb in place of P", "series": ["Substitutes for P, and its vacancy, at the Lomer edge dislocation (In core) in InP, by defect", "Sb in place of P at the dislocations of InP, by dislocation"], "definition": "The defect's energy in the perfect crystal less that at its best place found at the core, each over the same cell without it, so that a positive value means attraction. The defect is defined by the atoms added and removed, and may take any shape. The main value has the Fermi level at the middle of each method's own gap, and on each side the charge that HSE06 makes stable there, among those found. The cores' own bands keep their filling.", "cell": "A periodic cell of 560 atoms, 16.7 Å long along the line, has two straight dislocations of opposite sign. Each lies 21 Å from the nearest other, and the cell was strained to cancel its mean stress, except along the line. The two cores are chemically unlike, and can carry opposite charges, which shifts each one's electrostatic potential. One dislocation takes the defect.", "method": "Plane-wave PAW DFT in our DFT code, at 0 K, with no vibrations or spin–orbit coupling. Every run has a cutoff of 330 eV (the middle of its fade, and below the program's default for many elements) and Gaussian smearing of 0.01 eV. r²SCAN relaxed the structures, at its own lattice. The values in HSE06 and a dielectric-dependent r²SCAN hybrid (10.3% exact exchange, which is 1/ε∞ in r²SCAN) are single points on those. Each supercell's energy follows our DFT code's search for lower electronic states, magnetic ones included. The reference is a perfect supercell of 576 atoms with the same length along the line. Forces are under 0.02 eV/Å, at the k-point (¼, ¼, ¼). Charged cells have Kumagai and Oba's correction, with r²SCAN's static permittivity (a mean of 12.7), and the two cells are aligned by the potential at the atoms farthest from the cores. A charge counts only where our own test finds its carriers bound to the defect, and not spread through the cell or along a core. A carrier that only a hybrid's own relaxation would trap is missed.", "search": "At the core the learned potential PET-MAD made 55 relaxations, from unlike sites and from random leaps. At each charge of the main search another learned potential relaxed 33 starts. DFT relaxed 16 structures: the lowest of those and some sites picked for their strain or bonding, and at other charges its own lowest and some with a bond opened. The perfect crystal was searched likewise, with 3 in DFT.", "known_errors": "This kind of calculation missed its small check against measurements. In Si, r²SCAN binds neutral O 44% and neutral B 90% more strongly than measured, and neutral Au 53% more weakly, though measurements average over sites. A weaker check of sites, mostly against images of nitride alloys, passed with 9 of 10: in eight cases in GaN, AlN and diamond (four from one experiment) r²SCAN puts the solute on the observed side of the core, as its size alone would, and in GaN it picks the dislocation that gathers more Al, but not the one that gathers more Mg. Binding energies in other hosts, and the charge levels, are unchecked. In 15 repeats, a cell with 1.8 times the atoms changed r²SCAN's binding by 0.025 eV (3%) on average, and by up to 0.08 eV (20%) for a charged dopant in GaAs. In 5, a longer line changed it by 0.016 eV (1%) on average. In 29 random cases, two searches from different seeds, one twice as wide and neither with exchanges of atoms, gave main values within 0.05 eV in 25. For a vacancy and an interstitial in SiC they differed by 0.6 and 0.7 eV (19 and 66%). In 6 cases the energy at some charge differed by over 0.1 eV, so the other charges and the levels are less sure. On 67 bindings in 14 semiconductors, r²SCAN in VASP differed by 0.024 eV (2%) on average, and at most by 0.18 eV (43%), for Cu in InP. That leaves out five in which VASP ended in another spin state, and those in which it gave no value. In 58 tests of r²SCAN, PBEsol and RPBE on small cells, these settings gave forces within 0.5% of those at 600 eV with the default cores.", "doubts": ["Some of these results are doubtful; see the notes after them."], "charge": {"at_the_core": 0, "in_the_perfect_crystal": 0}, "binding_energy_eV": {"r²SCAN": 1.02, "HSE06": 1.02, "dielectric-dependent r²SCAN hybrid": 1.04}, "by_charge": {"+3": {"r²SCAN at the core": "4 In at 2.84–2.95 Å, 1.0 μB, but not stable while the clean core is neutral, so the core itself may hold these carriers", "r²SCAN in the perfect crystal": "not calculated"}, "+2": {"r²SCAN at the core": "4 In at 2.84–2.96 Å, 0.0 μB, but not stable while the clean core is neutral, so the core itself may hold these carriers", "r²SCAN in the perfect crystal": "leaves holes in a band"}, "+1": {"r²SCAN at the core": "4 In at 2.84–2.96 Å, 1.0 μB, but not stable while the clean core is neutral, so the core itself may hold these carriers", "r²SCAN in the perfect crystal": "not calculated"}, "0": {"r²SCAN at the core": "4 In at 2.84–2.96 Å, 0.0 μB", "r²SCAN in the perfect crystal": "4 In at 2.75 Å, 0.0 μB", "binding_eV": {"r²SCAN": 1.02, "HSE06": 1.02}}, "−2": {"r²SCAN at the core": "leaves electrons in a band", "r²SCAN in the perfect crystal": "leaves electrons in a band"}}, "charge_levels": {"about": "Transitions between the charges that count, in eV above the perfect crystal's valence edge, so with no shallow, hydrogen-like ones. HSE06 has only the charges that r²SCAN makes stable, or nearly so, in or near its gap, at the core or in the crystal. The core's are given only within the window in which the clean core stays neutral, as judged by the clean array's bands and by opening a bond to trap two carriers.", "r²SCAN": {"crystal's_gap": 1.03, "in_the_perfect_crystal": "none found", "window": [0.37, 0.61], "at_the_core": "none found", "binding_eV_with_the_Fermi_level_at_the_window's_ends": [1.02, 1.02]}, "HSE06": {"crystal's_gap": 1.36, "in_the_perfect_crystal": "none found", "window": [0.59, 0.91], "at_the_core": "none found", "binding_eV_with_the_Fermi_level_at_the_window's_ends": [1.05, 1.02]}}, "by_place": {"about": "r²SCAN's binding at each unlike place that it relaxed, with the charge 0 there and in the perfect crystal. ", "columns": ["x from the core's middle (Å)", "y", "the clean site's volume (% over the crystal's)", "nearest atoms", "binding (eV)"], "rows": [[0.0, 2.3, 22.1, "4 In at 2.84–2.96 Å", 1.02], [-4.6, 2.8, 3.2, "4 In at 2.77–2.86 Å", 0.32], [-3.1, -0.2, 1.1, "4 In at 2.72–2.85 Å", 0.14], [-10.3, -9.0, -0.3, "4 In at 2.74–2.76 Å", -0.02, "between the dislocations"], [0.0, -6.3, -5.9, "4 In at 2.69–2.72 Å", -0.46]]}, "structures_in_r²SCAN": {"about": "Of the main states. Atoms are given in Å from the guest, with z along the line, and at the core y normal to {001}. The crystal's nearest neighbours are 2.56 Å apart. A Löwdin charge depends on its basis, and suits only a comparison of the two places.", "clean_core": {"period_ang": 4.18, "in_8.35_ang_of_line": {"rings_of_3_4_5_or_7_atoms": {"5": 4, "7": 4}, "atoms_without_their_four_usual_neighbours": {"In bonded to 1 In and 3 P": 4}}, "shortest_and_longest_bonds_ang": {"In–P": [2.47, 2.79], "In–In": [2.74, 2.74]}, "least_and_greatest_bond_angle_deg": [99, 133]}, "at_the_core": {"ang_from_the_core's_middle": 2.3, "side": "away from the extra half-plane (stretched)", "clean_site's_Voronoi_volume_percent_over_the_crystal's": 22.1, "clean_site's_neighbours": {"In": 4}, "nearest_atoms": "4 In at 2.84–2.96 Å", "ang_off_its_site": 0.12, "host_atoms_that_moved_over_0.3_bonds": 0, "Lowdin_charge_e": -0.03, "moment_added_to_the_cell_muB": 0.0, "atoms": ["Sb 0.00 0.00 0.00", "In 0.00 1.79 2.20", "In 0.00 1.79 -2.20", "In 2.71 -1.18 0.00", "In -2.71 -1.18 0.00", "P 0.00 0.12 4.22", "P 0.00 0.12 -4.22", "P -2.12 3.38 -2.11", "P 2.12 3.38 2.11", "P 2.12 3.38 -2.11", "P -2.12 3.38 2.11", "P 3.15 -2.52 2.13", "P -3.15 -2.52 -2.13", "P 3.15 -2.52 -2.13", "P -3.15 -2.52 2.13"]}, "in_the_perfect_crystal": {"nearest_atoms": "4 In at 2.75 Å", "ang_off_its_site": 0.0, "host_atoms_that_moved_over_0.3_bonds": 0, "Lowdin_charge_e": -0.02, "moment_added_to_the_cell_muB": 0.0, "relaxation_volume_from_the_cell's_pressure_ang3": 16.2, "atoms": ["Sb 0.00 0.00 0.00", "In -1.30 0.92 2.24", "In -1.30 0.92 -2.24", "In 0.00 -2.75 0.00", "In 2.60 0.92 0.00", "P 0.00 0.00 4.23", "P 0.00 0.00 -4.23", "P 3.67 0.00 2.12", "P 3.67 0.00 -2.12", "P 1.22 -3.46 2.12", "P 1.22 -3.46 -2.12", "P 2.44 3.46 0.00", "P -2.45 -3.46 0.00", "P -1.23 3.46 2.12", "P -1.23 3.46 -2.12", "P -3.68 0.00 -2.12", "P -3.68 0.00 2.12"]}}, "notes_on_the_results": {"doubts": ["So whatever happens over about 5 Å from a core may owe more to the cell than to a lone dislocation."]}, "run_times": ["r²SCAN relaxation of the host alone in the dipole's cell, with a search for lower electronic states, in our DFT code (560 atoms): 52 s on one H200.", "a search of a defect's sites and shapes, with the learned potential PET-MAD, 2 runs (560 to 576 atoms): 169 to 250 s each on 16 vCPUs (AMD EPYC, AMD EPYC 9755).", "r²SCAN relaxation of the defect in the dipole's cell, with a search for lower electronic states, in our DFT code, 16 runs (560 atoms): 46 to 158 s each on one H100.", "relaxations with a learned potential, and not DFT, 8 runs (560 to 576 atoms): 2 to 10 s each on one shared H100.", "r²SCAN relaxation of the host after the guest has left, in the dipole's cell, with a search for lower electronic states, in our DFT code, 2 runs (560 atoms): 69 to 78 s each on one H100.", "HSE06 single point of the defect in the dipole's cell, with a search for lower electronic states, in our DFT code, 4 runs (560 atoms): 111 to 121 s each on one H100.", "HSE06 single point of the host alone in the dipole's cell, with a search for lower electronic states, in our DFT code (560 atoms): 99 s on one H200.", "r²SCAN relaxation of carriers that the clean core traps, in the dipole's cell, with a search for lower electronic states, in our DFT code (560 atoms): 52 s on one H200.", "HSE06 single point of carriers that the clean core traps, in the dipole's cell, with a search for lower electronic states, in our DFT code (560 atoms): 107 s on one H100.", "r²SCAN relaxation of carriers that the clean core traps, in the dipole's cell, with a search for lower electronic states, in our DFT code (560 atoms): 63 s on one H100.", "dielectric-dependent r²SCAN hybrid single point of the defect in the dipole's cell, with a search for lower electronic states, in our DFT code (560 atoms): 135 s on one H100.", "dielectric-dependent r²SCAN hybrid single point of the host alone in the dipole's cell, with a search for lower electronic states, in our DFT code (560 atoms): 132 s on one H200.", "r²SCAN relaxation of the host alone in the perfect supercell, with a search for lower electronic states, in our DFT code (576 atoms): 46 s on one H100.", "r²SCAN relaxation of the defect in the perfect supercell, with a search for lower electronic states, in our DFT code, 3 runs (576 atoms): 48 to 70 s each on one H100.", "HSE06 single point of the defect in the perfect supercell, with a search for lower electronic states, in our DFT code (576 atoms): 122 s on one H100.", "HSE06 single point of the host alone in the perfect supercell, with a search for lower electronic states, in our DFT code (576 atoms): 111 s on one H200.", "dielectric-dependent r²SCAN hybrid single point of the defect in the perfect supercell, with a search for lower electronic states, in our DFT code (576 atoms): 166 s on one H100.", "dielectric-dependent r²SCAN hybrid single point of the host alone in the perfect supercell, with a search for lower electronic states, in our DFT code (576 atoms): 148 s on one H200."]}